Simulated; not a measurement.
{"formula": "Sb2Te3", "space_group": "P-3m1", "property": "large polarons", "method": {"name": "r²SCAN+rVV10, by Fröhlich's model and Feynman's solution of it, from the band masses, the Born charges and the vibrations at Γ, with the response to a field in r²SCAN", "program": "dft", "known_error": "In our tests on six simple semiconductors and halides, the electrons' coupling lay within 20% of the value that follows from measurements in five (listed by Devreese, arXiv:cond-mat/0004497) and was half of it in CuCl (whose measured phonon we took from memory), and holes, edges of d or f bands and compounds of Pb, Bi or Po weren't tested."}, "notes": ["Spin–orbit coupling is left out. Where an edge is made of the levels of Sb or Te, other than s levels, it can change that carrier's mass severalfold, and the other values change with the mass.", "Masses are in electron masses, at the polar phonons' energy from each band edge, and α is the Fröhlich coupling. The model leaves out short-range forces, which can trap a carrier whatever its α.", "Here k is in the reciprocal vectors of the cell that is given.", "The remaining notes are on the crystal's structure and ground state.", "Without spin–orbit coupling, a narrow gap in r²SCAN+rVV10 of a compound of Sb, Te, Hg or Tl can be too wide as well as too narrow.", "With spin–orbit coupling a gap in r²SCAN+rVV10 is usually too narrow, so it needn't be nearer the real one than the gap without."], "caution": "Some of these results are doubtful; see the notes after them.", "values": {"electron_frohlich_coupling": null, "electron_polaron_binding_meV": null, "electron_polaron_mass_m_e": null, "hole_frohlich_coupling": 0.27, "hole_polaron_binding_meV": 4.4, "hole_polaron_mass_m_e": 0.18, "mean_longitudinal_polar_phonon_meV": 16}, "structure": {"cell": {"a": 4.267, "c": 10.584}, "sites": [["Sb", "2d", "1/3", "2/3", 0.1876], ["Te", "1a", 0, 0, 0], ["Te", "2d", "1/3", "2/3", 0.6514]], "relaxed_in": "r²SCAN+rVV10", "starting_structure": "a calculated one from the Open Quantum Materials Database"}, "ground_state": {"method": "r²SCAN+rVV10", "program": "dft", "energy_above_hull_meV_per_atom": 0, "magnetic_order": "none"}, "notes_on_the_results": {"notes": ["ε∞ is 29.40 and ε₀ is 97.1, and 1/ε∞ − 1/ε₀, as a mean over directions, is 0.0225. The longitudinal polar modes that screen most lie between 13 and 20 meV.", "Electrons, at a point near k = (0, 0.08, 0.36): the conductivity mass is 0.11, and α uses ⟨√m⟩² = 0.12. Summed over the polar modes, α is 0.22, and with a mean phonon of 16 meV the length √(ħ/2mω) is 45.0 Å. The polaron is bound by 3.6 meV, and its mass is 0.12. None of these numbers for the electrons counts as a value, since in r²SCAN+rVV10 another valley at Γ, or a flat stretch of the band, lies within 0.05 eV of their edge, and the model leaves that out.", "Holes, at Γ: the conductivity mass is 0.17, and α uses ⟨√m⟩² = 0.17. Summed over the polar modes, α is 0.27, and with a mean phonon of 16 meV the length √(ħ/2mω) is 37.1 Å. The polaron is bound by 4.4 meV, and its mass is 0.18.", "With so narrow a calculated gap, ε∞ and a light band's mass can be far off, and the polarons' values with them.", "Spin–orbit coupling closes the gap in r²SCAN+rVV10, so these values, which leave it out, may be far off."]}, "run_times": {"this_property": ["r²SCAN+rVV10 finite-difference Γ-point phonons with their ground state (5 atoms, 243 k-points): 22 s on 16 vCPUs (AMD EPYC).", "r²SCAN DFPT permittivity and Born charges with their ground state (5 atoms, 243 k-points, 3,087-point k-mesh for the density and further k-points of its own for the field's response): 39 s on 16 vCPUs (AMD EPYC).", "r²SCAN+rVV10 single point with band energies (5 atoms, 144 k-points, bands at 197 k-points): 5 s on 16 vCPUs (AMD EPYC).", "r²SCAN+rVV10 single point with band energies, 6 runs (5 atoms, 144 k-points): from 6 s (bands at 1 k-point) to 14 s (bands at 56 k-points) on 4 vCPUs (AMD EPYC), summing to 48 s.", "Together these used 21 vCPU-minutes."]}}